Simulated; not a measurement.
{"formula": "Rb2(O2)Br", "space_group": "C2/m", "property": "band gap and magnetic moments under pressure", "method": {"name": "r²SCAN+rVV10, from cells of slightly less and more volume with the shape and atoms relaxed, at 0 K", "program": "dft", "known_error": "In our tests of r²SCAN on nine mostly stiff crystals without moments, the gap's dE/d ln V was on average 1.0 eV from the measured one and its dE/dP 7 meV per GPa, though a soft crystal's error per GPa can be many times that, and those tests say nothing of a magnet's slopes."}, "notes": ["The remaining notes are on the crystal's structure and ground state.", "Where the moments lie on non-metals, the gap in r²SCAN+rVV10 can be far narrower than a hybrid functional's.", "r²SCAN+rVV10 can choose the wrong magnetic order, or give one to a crystal that really has none."], "caution": "Some of these results are doubtful; see the notes after them.", "structure": {"cell": {"a": 7.525, "b": 4.825, "c": 7.742, "beta": 96.84}, "sites": [["Rb", "4i", 0.3213, 0, 0.7251], ["Br", "2a", 0, 0, 0], ["O", "4h", 0, 0.138, 0.5]], "relaxed_in": "r²SCAN+rVV10", "starting_structure": "a calculated one from the Alexandria database"}, "values": {"gap_slope_with_pressure_meV_per_GPa": -7.0, "gap_slope_with_log_volume_eV": 0.13, "least_direct_gap_slope_with_log_volume_eV": 0.2, "log_moment_slope_with_log_volume": 0.01, "hydrostatic_bulk_modulus_GPa": 19.2}, "ground_state": {"method": "r²SCAN+rVV10", "program": "dft", "energy_above_hull_meV_per_atom": 25, "band_gap_eV": 1.0, "magnetic_order": "antiferromagnetic", "kind_of_order_is_decided_in_this_method": false}, "notes_on_the_results": {"notes": ["With 2% less and more volume (steps of 0.02 in ln V), and the shape and atoms relaxed, in the same magnetic order, the pressure changes by +0.40 and −0.37 GPa, which is a bulk modulus of 19.2 GPa. Each 1% of volume changes a by 0.42%, b by 0.37% and c by 0.21%, and the angles too.", "The r²SCAN+rVV10 gap changes by −4 meV when squeezed and by +1 meV when stretched, so dE/d ln V is 0.13 eV and dE/dP is −7.0 meV per GPa. The two sides differ, so that slope is rough.", "The least direct gap changes by −4 meV when squeezed and by +4 meV when stretched, so its dE/d ln V is 0.20 eV and its dE/dP is −10.5 meV per GPa.", "The integral of the spin density's size, which is 0.22 μB per atom, changes by −0.03% when squeezed and by +0.03% when stretched, so d ln m/d ln V is 0.01.", "A slope of under 1 eV in the volume is within the method's error, so even its sign is unsure.", "The remaining notes are on the crystal's structure and ground state.", "The magnetic order is undecided, since the lowest states are too close to rank with confidence.", "The gap depends on the order: in r²SCAN+rVV10 and on the same k-points, another state, with a net moment of 1.0 μB per formula unit, has a gap that is 0.21 eV narrower."]}, "run_times": {"this_property": ["r²SCAN+rVV10 relaxation in a fixed cell, 9 runs (10 atoms, 144 k-points, spin-polarised): from 8 s to 34 s (both of those: 2 steps) on 16 vCPUs, summing to 2.9 min.", "r²SCAN+rVV10 single point with band energies, 3 runs (10 atoms, 144 k-points, spin-polarised): from 13 s to 16 s (both of those: bands at 36 k-points) on 16 vCPUs (Intel Xeon), summing to 42 s.", "Together these used 58 vCPU-minutes."]}}